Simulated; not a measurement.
{"formula": "SbPO4", "space_group": "P2_1/m", "property": "point defect", "of": {"defect": "S on O's site", "site": ["O", "2e", 0.3948, 0.25, 0.5523]}, "method": {"name": "r²SCAN+rVV10 supercell at one k-point, searched from several starting structures in PBEsol, corrected for its size, and set against HSE06's band edges", "program": "VASP 6.6.1, with our DFT code for the band edges and the permittivity, and pydefect 0.10.1 for the correction", "known_error": "This sort of defect wasn't checked systematically, but donors' levels deeper than 0.1 eV were 0.4 eV from measured ones on average, and anion vacancies' 0.6 eV, and localised holes were up to 0.8 eV too deep; formation energies were 0.5 eV off for Schottky and Frenkel pairs, nearly all in halides, and a like calculation of neutral oxygen vacancies was 0.8 eV off."}, "notes": ["Charges from +2 to −2 were calculated, in a supercell of 48 atoms whose images lie 9.5 Å apart. There, at one mean-value k-point, away from Γ, VASP relaxed 18 defect structures with PBEsol, and then, with r²SCAN+rVV10, the best at each charge that the defect held. A relaxation stops, often at its first step in the second functional, once it is predicted to gain under 4 meV more in the first or 8 meV in the second, and that gain is counted. One that runs out of steps may have up to 50 meV left. The size correction (after Kumagai and Oba) uses a static permittivity of 6 to 33 by axis. Of two sites it is on the one that is lowest at a charge of 0, by 0.08 eV in PBEsol. Its other charges were started only there, and on another site its levels may differ.", "An electron that might trap itself beside it wasn't sought. Only the nearest neighbours are listed, so longer bonds may be left out. HSE06 often makes so wide a gap too narrow, by a few tenths of an eV or, in the widest, by over 2 eV, so levels may lie further from one edge or both than is given, and one just inside the true gap may be missed. The edges' error also passes into the formation energies of charged states, and of those with a shallow or localised carrier.", "The remaining notes are on the crystal's structure and ground state.", "The gap in r²SCAN+rVV10 is typically 20 to 30% too narrow, by our tests."], "caution": "Some of these results are doubtful; see the notes after them.", "structure": {"cell": {"a": 4.728, "b": 6.761, "c": 5.069, "beta": 94.91}, "sites": [["Sb", "2e", 0.2044, 0.25, 0.1733], ["P", "2e", 0.7227, 0.25, 0.6083], ["O", "2e", 0.3948, 0.25, 0.5523], ["O", "2e", 0.8277, 0.25, 0.3251], ["O", "4f", 0.1758, 0.5698, 0.2301]], "relaxed_in": "r²SCAN+rVV10", "starting_structure": "a calculated one from the Materials Project"}, "values": {"host_band_gap_eV": 5.46, "stable_charges": [1, 0], "further_charges_may_be_stable": true, "transition_levels": [{"charges": "+1/0", "above_valence_band_eV": 1.08, "below_conduction_band_eV": 4.38, "kind": "hole localised at the defect"}], "formation_energy_with_fermi_level_at_valence_band_top_eV": {"+1": -0.08, "0": 1.0}, "formation_energy_with_fermi_level_in_mid_gap_eV": 1.0, "growth_for_these_energies": {"favours_the_defect": "most", "chemical_potentials_from_elements_at_0_K_eV": {"S": 0.0, "O": -2.54}, "in_equilibrium_with": ["solid Sb₂P₄O₁₃ (structure by analogy)", "solid Sb₂S₃ from the Materials Project"]}, "unpaired_electrons": {"+1": 1, "0": 0}, "capture_of_a_carrier": {"charge_before": 1, "captures": "electron", "zero_phonon_line_eV": 4.38, "relaxation_energy_eV": 1.05, "mean_phonon_energy_meV": 57, "huang_rhys_factor": 18.4, "classical_barrier_to_nonradiative_capture_eV": 2.63, "emission_peak_if_radiative_eV": 3.33, "emission_width_at_300_K_eV": 0.64}}, "ground_state": {"method": "r²SCAN+rVV10", "program": "our DFT code", "energy_above_hull_meV_per_atom": 0, "magnetic_order": "none"}, "notes_on_the_results": {"notes": ["Aligned by the mean electrostatic potential, HSE06's valence-band top lies 0.52 eV below r²SCAN+rVV10's, and its conduction-band bottom 0.38 eV above r²SCAN+rVV10's, whose gap is 4.56 eV with the supercell's settings. These values leave out spin–orbit coupling, which narrows the ground state's gap by 0.03 eV. Unless it is said below, a deep level stays put while those edges move, so its depth changes by that edge's shift.", "At the level (+1/0) the hole is localised on a single S (one with 1 P and 2 Sb neighbours). Its energy is taken from the orbital that it empties, in the distorted cell with that orbital filled, since r²SCAN would spread it out, and moves with the valence-band top from r²SCAN to HSE06.", "At a charge of 0, it has 1 P at 2.02 Å and 1 Sb at 2.48 Å, where O had 1 P at 1.55 Å and 1 Sb at 2.05 Å, and lies 0.5 Å off the site. At a charge of −1, with one unpaired electron and 67% of the atoms' spin on two Sb, it has 1 P at 2.01 Å and 1 Sb at 2.57 Å, where O had 1 P at 1.55 Å and 1 Sb at 2.05 Å, and lies 0.5 Å off the site. At a charge of −2, it has 1 P at 2.01 Å and 2 Sb at 2.60 to 2.63 Å, where O had 1 P at 1.55 Å and 1 Sb at 2.05 Å, and lies 0.5 Å off the site. At a charge of +1 the defect has the localised hole. 50% of its orbital is on one S, with 12% on one Sb and 11% on one O nearby. The S's bond to P, of 2.02 Å, lengthens by 0.03 Å, and its 2 bonds to Sb, of 2.48 to 3.04 Å, change by between −0.01 and +0.20 Å. The S moves 0.44 Å out of the plane of those three.", "At a charge of +1 the defect can capture an electron from the conduction-band bottom, which frees 4.38 eV. The atoms then move, by 4.3 amu^½ Å in mass-weighted distance, and give 1.05 eV to phonons, so the emission peaks at 3.33 eV. Of that relaxation, 0.40 eV is the correction for the cell's size, mostly for the ions' polarisation beyond it. The motion and its forces are only those within the cell. By the forces that set off that motion, the phonons' mean energy is 57 meV, and so the Huang–Rhys factor is 18. That makes the band 0.58 eV wide at half its height in the cold, and 0.64 eV at 300 K. The two states' parabolas cross 2.6 eV up, which is the classical barrier to capture without light. Any error in HSE06's gap passes into these energies. Stiff modes rule the phonons' mean energy, so the Huang–Rhys factor is a lower bound. The electron is taken from its band's edge, though by this method it first traps itself in this crystal, by 1.00 eV, which would lower the zero-phonon line by as much. In our tests in GaN, this method's emission peaks were 0.15 to 0.9 eV too low.", "It didn't settle on every site, so a lower one may have been missed.", "These further numbers aren't settled. A state at a charge of +2 isn't counted, since this method can't put a further, loosely held hole on the same footing as the trapped first one. If it is counted, then by r²SCAN+rVV10's own states, at +2, +1, 0, −1 and −2, without the trapped one, (+2/+1) lies 0.83 eV above the valence-band top.", "At a charge of −1, but for the move of the conduction-band bottom to HSE06's, electrons are bound hardly more deeply than in the perfect crystal, if at all, and may lie on the host. So that charge isn't counted. By this method a hole also traps itself in the perfect crystal, by 0.42 eV, so no more than the rest of its depth binds it to the defect. Whether a charge more negative than 0 is stable isn't known, since that turns on an energy that this method can't give.", "These numbers aren't settled, and are only for information. With the Fermi level at the valence-band top, the formation energy came out at 5.63 eV at a charge of −1 and 10.28 eV at −2. Counted from the valence-band top, the runs put the level (0/−1) at 4.63 eV and the level (−1/−2) at 4.64 eV.", "O₂ is taken as no richer than at 1000 K and 1 bar, and all else is at 0 K. With the Fermi level less than 0.08 eV above the valence-band top its energy is below zero, so it would form until it had pushed the Fermi level back."]}, "run_times": {"this_property": ["Our DFT code, r²SCAN single point, 2 runs (12 atoms): 7 s (60 k-points) and 16 s (240 k-points) on 4 vCPUs (AMD EPYC).", "Our DFT code, r²SCAN single point with band energies (12 atoms, 60 k-points, bands at 128 k-points): 8 s on 16 vCPUs (AMD EPYC).", "Our DFT code, r²SCAN single point with band energies, 2 runs (12 atoms): 8 s (108 k-points, bands at 4 k-points) and 10 s (60 k-points, bands at 29 k-points) on 4 vCPUs (AMD EPYC).", "Our DFT code, HSE06 single point with band energies (12 atoms, 45 k-points, bands at 6 k-points): 54 s on 16 vCPUs (AMD EPYC).", "Our DFT code, r²SCAN DFPT Γ-point phonons, permittivity and Born charges with their ground state (12 atoms, 60 k-points, further k-points of its own for the field's response): 22 s on 16 vCPUs (AMD EPYC).", "pydefect, finite-size charge corrections, 22 runs: 2 to 4 s each on 4 vCPUs (AMD EPYC), summing to 47 s.", "Its runs, timed or not, include those on the perfect crystal, and any on an element, but not those behind its hull of competing phases."]}}